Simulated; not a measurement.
{"formula": "C8H12N6O6", "space_group": "P2_1/c", "property": "refractive index and optical absorption", "method": {"name": "r²SCAN+rVV10 by independent particles, moved to HSE06's gap, without excitons, local fields, phonons or spin–orbit coupling", "program": "dft", "known_error": "In our tests on three crystals of molecules or rare-gas atoms the refractive index was 6 to 9% too high, partly because their relaxed cells are denser than the measured ones."}, "notes": ["Local fields, which are strong in a molecule or a molecular ion, would lower the index most along its bonds, and can halve the birefringence, though they hardly changed a carbonate's.", "The onsets rest on HSE06's gap, which is too narrow in such crystals, and leave out excitons, which lower a real edge and so take back much of that error, or reverse it. In our two tests, that gap lay 0.3 and 0.4 eV above the measured edge of absorption."], "caution": "The crystal's structure or ground state is in some doubt; see the notes after the results.", "structure": {"cell": {"a": 3.478, "b": 9.424, "c": 17.15, "beta": 87.48}, "sites": [["C", "4e", 0.0122, 0.0808, 0.0738], ["C", "4e", 0.1473, 0.6473, 0.4958], ["C", "4e", 0.1497, 0.5675, 0.57], ["C", "4e", 0.2981, 0.0312, 0.3293], ["H", "4e", 0.1356, 0.5844, 0.7368], ["H", "4e", 0.0983, 0.6721, 0.8276], ["H", "4e", 0.3179, 0.1466, 0.2295], ["H", "4e", 0.3189, 0.5615, 0.9352], ["H", "4e", 0.4851, 0.1149, 0.4308], ["H", "4e", 0.4967, 0.2311, 0.3126], ["O", "4e", 0.0322, 0.1485, 0.1353], ["O", "4e", 0.2791, 0.7307, 0.9924], ["O", "4e", 0.2703, 0.6247, 0.6292], ["N", "4e", 0.1489, 0.5824, 0.7958], ["N", "4e", 0.3801, 0.146, 0.2866], ["N", "4e", 0.359, 0.0305, 0.4052]], "relaxed_in": "r²SCAN+rVV10", "starting_structure": "a measured one from the Crystallography Open Database"}, "values": {"refractive_index_at_long_wavelengths": 2.15, "electronic_permittivity": 4.69, "refractive_index_at_589_nm": 4.66, "refractive_index_at_589_nm_by_polarisation": {"along a": 0.96, "along b": 5.84, "perpendicular to the ab plane": 7.17}, "birefringence_at_long_wavelengths": 0.623, "birefringence_at_589_nm": 6.211, "abbe_number": null, "onset_of_direct_absorption_at_1_per_μm_eV": 1.52, "onset_above_band_gap_eV": 0.0, "onset_of_direct_absorption_at_10_per_μm_eV": 1.52, "direct_absorption_at_589_nm_per_μm": 33, "efficiency_of_an_ideal_solar_cell_0.5_μm_thick_by_direct_absorption_percent": 31.2}, "ground_state": {"method": "r²SCAN+rVV10", "program": "dft", "energy_above_hull_meV_per_atom": 143, "magnetic_order": "none"}, "notes_on_the_results": {"notes": ["Every transition is moved up by 0.38 eV, which makes the least direct gap 1.52 eV, as in HSE06. That is also its band gap, to within 0.02 eV.", "The transition across r²SCAN+rVV10's least direct gap, at Γ, is weak: its Kane energy 2|p|²/m is 0.52 eV, as a mean over polarisations. Several states lie at each end, and the Kane energy is summed over those at one end. The first transition at that point whose mean Kane energy is 1 eV or more lies 0.60 eV higher. But absorption is strong just above that gap, so the transition across the least direct gap doesn't describe the edge.", "Some polarisation reaches 1 per μm at 1.52 eV, and at 2.02 eV all of them do, a spread of 0.50 eV. The first polarisation lies at 23° from a and the last at 35° from a, 58° apart.", "Up to 9 eV, the mean ε₂, smoothed by 0.1 eV, has 5 peaks, of which the lowest in energy and the most prominent are 4.1 at 1.6 eV, 12 at 2.1 eV, 3.4 at 5.9 eV and 4.0 at 7.2 eV.", "Light of 589 nm lies above the direct gap, so the index there is the real part of a complex one, which we haven't tested and which can change fast with the wavelength. The mean index doesn't rise from 656 nm to 486, where it is 2.42 and 1.61, so it has no Abbe number.", "The mean indices, the absorption, its onsets and the efficiency are from n and k averaged over the three principal polarisations, whose permittivities are the eigenvalues of the complex tensor. The electronic permittivity is the mean of those eigenvalues in the static limit, and so needn't be the mean index squared. At 589 nm the three polarisations have indices of 0.97, 5.84 and 7.17, and coefficients 4πk/λ of 12, 37 and 50 per μm. The onsets that are given for single polarisations are for linear ones, which needn't be these. Where the polarisations differ much, a real film or powder can be far from their mean, depending on its grains' size and orientation.", "Sunlight (AM1.5G) offers 28.5 mA/cm² above the band gap of 1.51 eV, of which a film 500 nm thick on a mirror, with no reflection at its front, absorbs 27.9. With only the radiative loss of a perfect absorber with that gap, a film's efficiency would be 31.2%.", "At photon energies where a polarisation has a negative ε₁ and an ε₂ under 0.05, it reflects light and hardly absorbs it, so its k counts as zero in the absorption, the onsets and the efficiency.", "The remaining notes are on the crystal's structure and ground state.", "Its volume ends 6% smaller than in the measured structure from which it began. The calculation leaves out thermal and zero-point expansion.", "In our tests on crystals of molecules, so narrow a gap in r²SCAN+rVV10 was typically 25 to 40% narrower than HSE06's, which may itself be too narrow."]}, "run_times": {"this_property": ["HSE06 single point with band energies (64 atoms, 32 k-points, bands at 4 k-points): 42 s on 32 vCPUs (Intel Xeon).", "r²SCAN+rVV10 single point with independent-particle optics (64 atoms, 32 k-points, 254 bands, k·p interpolation between the k-points): 21 s on 16 vCPUs (AMD EPYC).", "r²SCAN+rVV10 single point with independent-particle optics (64 atoms, 32 k-points, 1 k-point for the optics, 75 empty bands): 20 s on 16 vCPUs (Intel Xeon).", "Together these used 33 vCPU-minutes."]}}